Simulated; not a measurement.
{"formula": "C7H11Cl4N2Sb", "space_group": "C2/c", "property": "effective masses", "method": {"name": "r²SCAN+rVV10 without spin–orbit coupling or phonons, as the bare bands' conductivity masses, averaged over each edge's carriers at 300 K", "program": "The DFT code and BoltzTraP2 26.3.1"}, "notes": ["A carrier's mass is the harmonic mean over directions.", "The distance to the next band is the least at one k-point, among the states within 0.1 eV of the edge.", "Spin–orbit coupling on its heavy atoms can change the masses markedly.", "Coordinates of k are in the reciprocal axes of the conventional cell.", "The remaining notes are on the crystal's structure and ground state.", "The gap in r²SCAN+rVV10 is typically 20 to 30% too narrow, by our tests."], "caution": "Some of these results are doubtful; see the notes after them.", "values": {"electron_mass_mₑ": 6.9, "electron_masses_by_direction_mₑ": {"along c": 2.9, "normal to the bc plane": 20, "along b": 27}, "electron_density_of_states_mass_mₑ": 7.5, "effective_density_of_conduction_states_at_300_K_per_cm3": 5.1e+20, "conduction_bottom_at": "near k = (0.67, 0, 0)", "distance_to_the_next_conduction_band_eV": 0.14, "hole_mass_mₑ": 4.5, "hole_masses_by_direction_mₑ": {"at 7° from the normal to the ab plane": 1.9, "at 7° from a": 8.2, "along b": 36}, "hole_density_of_states_mass_mₑ": 7.2, "effective_density_of_valence_states_at_300_K_per_cm3": 4.8e+20, "valence_top_at": "near k = (0.29, 0, 0.06)", "distance_to_the_next_valence_band_eV": 0.01}, "structure": {"cell": {"a": 13.503, "b": 14.91, "c": 7.279, "beta": 123.43}, "sites": [["N", "4e", 0, 0.1267, 0.25], ["N", "4e", 0, 0.8514, 0.25], ["H", "4e", 0, 0.1951, 0.25], ["H", "8f", 0.0887, 0.2691, 0.7993], ["H", "8f", 0.1246, 0.1855, 0.6732], ["H", "8f", 0.1702, 0.1231, 0.3162], ["H", "8f", 0.1788, 0.0414, 0.8185], ["H", "8f", 0.1823, 0.1786, 0.9582], ["Sb", "4e", 0, 0.4315, 0.25], ["C", "4e", 0, 0.9412, 0.25], ["C", "8f", 0.0967, 0.0824, 0.2873], ["C", "8f", 0.0996, 0.009, 0.7884], ["C", "8f", 0.1048, 0.198, 0.7978], ["Cl", "8f", 0.1275, 0.3156, 0.2415], ["Cl", "8f", 0.1407, 0.4317, 0.6867]], "relaxed_in": "r²SCAN+rVV10", "starting_structure": "a measured one from the Crystallography Open Database"}, "ground_state": {"method": "r²SCAN+rVV10", "program": "dft", "energy_above_hull_meV_per_atom": 148, "magnetic_order": "none"}, "notes_on_the_results": {"notes": ["HSE06 puts the valence top at zone-boundary point k = (0.5, 0.5, 0), so the holes' masses may differ from these.", "The remaining notes are on the crystal's structure and ground state.", "Its volume ends 6% smaller than in the measured structure from which it began. The calculation leaves out thermal and zero-point expansion."], "on_the_method": {"known_error": "We have no test on bands as narrow as its electrons' and holes', whose masses depend strongly on the functional, and whose real carriers often hop as small polarons."}}, "run_times": {"this_property": ["r²SCAN+rVV10 single point with band energies, 6 runs (50 atoms, 18 k-points): from 10 s (bands at 2 k-points) to 81 s (bands at 320 k-points) on 16 vCPUs (Intel Xeon), summing to 4.0 min.", "BoltzTraP2, band interpolation and Boltzmann transport (50 atoms, 9 bands, 478 irreducible k-points): 4 s on 4 vCPUs (AMD EPYC).", "Together these used 64 vCPU-minutes."]}}